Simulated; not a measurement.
{"formula": "PdGeSe", "space_group": "Pca2_1", "property": "plasma frequency and Fermi velocity", "method": {"name": "r²SCAN", "program": "The DFT code and BoltzTraP2 26.3.1", "known_error": "In our tests on 28 metals, its plasma frequencies missed the measured ones by 13% in the median and were mostly too high, most of all in the magnets Fe and FeSn, at 1.7 and 2.6 times the measured."}, "caution": "Some of these results are doubtful; see the notes after them.", "structure": {"cell": {"a": 6.067, "b": 6.141, "c": 6.035}, "sites": [["Pd", "4a", 0.0099, 0.2407, 0], ["Ge", "4a", 0.1146, 0.1265, 0.3819], ["Se", "4a", 0.1183, 0.638, 0.1127]], "relaxed_in": "r²SCAN", "starting_structure": "a calculated one, made by putting other elements into a structure from the Materials Project or the Crystallography Open Database and relaxing it with the learned potential PET-OMat"}, "values": {"plasma_frequency_eV": null, "rms_fermi_velocity_1e5_m_per_s": null, "resistivity_times_mean_free_path_1e-16_ohm_m2": null}, "ground_state": {"method": "r²SCAN", "program": "dft", "energy_above_hull_meV_per_atom": 5, "magnetic_order": "none"}, "notes_on_the_results": {"notes": ["BoltzTraP2 interpolated the bands from 1024 irreducible k-points. The sums over the Fermi surface are at 300 K, without spin–orbit coupling. The plasma frequency is Drude's, unscreened. All electrons are taken to have one mean free path λ, which isn't calculated. Correlations that make electrons heavier are left out. The figures below failed a check, so they are only a guide, and aren't given as values.", "The plasma frequency is 0.52 eV along a, 0.52 along c and 0.47 along b, with a root mean square of 0.50. The root-mean-square velocity is 3.35 × 10⁵ m/s. On their own k-mesh, these sums have 0.016 states per eV and atom at the Fermi level.", "The resistivity times λ is 689 × 10⁻¹⁶ Ω m² along a, 729 along c and 760 along b, with a harmonic mean of 725.", "With under 0.02 states per eV and atom at the Fermi level the sums are unsure, since the k-meshes may miss or misjudge such small pockets of carriers.", "The remaining notes are on the crystal's structure and ground state.", "The crystal lies 5 meV per atom above another structure of this formula, one built by analogy in space group Pbca.", "The ground state's bands, in r²SCAN, touch or overlap only slightly, and that functional can close a real gap."]}, "run_times": {"this_property": ["r²SCAN single point with band energies, 7 runs (12 atoms, 96 k-points): from 19 s (bands at 164 k-points) to 95 s (bands at 1,024 k-points) on 16 vCPUs (Intel Xeon), summing to 5.8 min.", "BoltzTraP2, band interpolation and Boltzmann transport, 4 runs (12 atoms, 4 bands): from 3 s (75 irreducible k-points) to 5 s (1,024 irreducible k-points) on 4 vCPUs (AMD EPYC), summing to 15 s.", "Together these used 94 vCPU-minutes."]}}